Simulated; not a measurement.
{"formula": "UO2Br2·3H2O", "space_group": "P2_1/c", "property": "relaxed structure and formation energy", "method": {"name": "r²SCAN+rVV10", "program": "dft", "known_error": "On molecular and organic crystals with hydrogen in our tests, none with a Hubbard U, it put 14 formation energies 0.1 eV per atom below their measured enthalpies, and made volumes 5% too small, on average. Its competing phases and elements may have used any of our builds. Put on one zero, their energies agreed within 0.13 meV per atom in nine of ten, but about one magnetic run in fifty ended in another state."}, "notes": ["DFT took every step of the relaxation. No distortion of lower symmetry was looked for, except any that an order of spins or orbitals brings, so the crystal may be unstable against one.", "The values with spin–orbit coupling rest on a further run, with no atom moved. All the others leave it out. With Pa to Cm we haven't tested the coupling's effect on the formation energy against measurement, and it can differ much between functionals and between programs.", "The hull is built from a list of measured and predicted phases of these elements, in the same method. Most of those were relaxed by a learned potential and then loosely by DFT, which in a few left the potential's cell as it was.", "In our tests the cohesive energies of Th to Cm missed by up to 1 eV per atom.", "The formation energy leaves out zero-point energy, which matters with so much hydrogen.", "The cohesive energy is relative to free atoms, and not to free molecules.", "A label such as O1 counts that element's sites, in the structure's order.", "Uranium has no stable isotope, so this crystal is radioactive.", "Where empty 5f levels set the gap, that in r²SCAN+rVV10 can be far narrower than a hybrid functional's, and we haven't tested it against measurement.", "With spin–orbit coupling a gap in r²SCAN+rVV10 is usually too narrow, so it needn't be nearer the real one than the gap without."], "structure": {"cell": {"a": 9.508, "b": 6.407, "c": 12.785, "beta": 91.19}, "sites": [["U", "4e", 0.244, 0.0869, 0.4198], ["O", "4e", 0.0913, 0.2354, 0.4422], ["O", "4e", 0.1423, 0.7364, 0.4166], ["O", "4e", 0.2038, 0.559, 0.095], ["O", "4e", 0.3626, 0.2173, 0.0536], ["O", "4e", 0.4004, 0.56, 0.9038], ["H", "4e", 0.0466, 0.7001, 0.3949], ["H", "4e", 0.2039, 0.6343, 0.383], ["H", "4e", 0.1643, 0.6965, 0.1073], ["H", "4e", 0.2523, -0.016, 0.6596], ["H", "4e", 0.3126, 0.1403, 0.1077], ["H", "4e", 0.4535, 0.2635, 0.0822], ["Br", "4e", 0.1369, 0.0185, 0.2071], ["Br", "4e", 0.373, 0.0704, 0.8102]], "relaxed_in": "r²SCAN+rVV10", "before_relaxation": {"source": "a measured one from the Crystallography Open Database", "space_group": "P2_1/c", "cell": {"a": 9.738, "b": 6.547, "c": 12.818, "beta": 94.1}, "sites": [["U", "4e", 0.2453, 0.0804, 0.4222], ["O", "4e", 0.0923, 0.2122, 0.4446], ["O", "4e", 0.1407, 0.7422, 0.4135], ["O", "4e", 0.23, 0.581, 0.0939], ["O", "4e", 0.3562, 0.2224, 0.061], ["O", "4e", 0.3964, 0.5547, 0.9025], ["H", "4e", 0.088, 0.75, 0.349], ["H", "4e", 0.098, 0.67, 0.467], ["H", "4e", 0.2, 0.71, 0.107], ["H", "4e", 0.22, 0.023, 0.642], ["H", "4e", 0.317, 0.14, 0.109], ["H", "4e", 0.451, 0.24, 0.063], ["Br", "4e", 0.1381, 0.0202, 0.207], ["Br", "4e", 0.3638, 0.0697, 0.8233]]}}, "values": {"formation_energy_eV_per_atom": -1.553, "energy_above_hull_meV_per_atom": 0, "cohesive_energy_eV_per_atom": 4.21, "band_gap_eV": 2.03, "gap_is_direct": true, "least_direct_gap_eV": 2.03, "density_g_per_cm3": 4.13, "volume_Å3_per_atom": 13.9, "magnetic_order": "none", "formation_energy_with_spin_orbit_eV_per_atom": -1.558, "band_gap_with_spin_orbit_eV": 1.74, "least_direct_gap_with_spin_orbit_eV": 1.74, "dimensions_of_bonding": 0, "is_polar": false, "nearest_neighbours_Å": {"O–H": 0.97, "U–O": 1.76, "H–Br": 2.26}, "neighbours": {"U": "5 O (2 at 1.76 to 1.78 and 3 at 2.39 to 2.46 Å, the nearest two 177° apart) and 2 Br at 2.89 and 2.92 Å", "O1 and O5": "1 U at 1.76 to 1.78 Å", "O2, O3 and O4": "2 H at 0.97 to 0.98 Å (106 to 109° apart) and 1 U at 2.39 to 2.46 Å", "H1, H2, H3, H4 and H5": "1 O at 0.97 to 0.98 Å, facing 1 Br at 2.26 to 2.45 Å (O–H···Br 154 to 177°)", "H6": "1 O at 0.98 Å, facing 1 O at 1.80 Å (O–H···O 155°)", "Br1": "1 H at 2.26 Å (bonded to another atom) and 1 U at 2.92 Å", "Br2": "2 H at 2.29 Å (bonded to other atoms) and 1 U at 2.89 Å"}, "lowest_mixture_of_other_formulas": [{"formula": "UO2Br2·2H2O", "space_group": "P2_1/c", "share_of_atoms": 0.688, "formation_energy_eV_per_atom": -1.68, "structure_is_from": "the Materials Project"}, {"formula": "(H3O)Br·3H2O", "space_group": "P2_1", "share_of_atoms": 0.25, "formation_energy_eV_per_atom": -0.999, "structure_is_from": "the Materials Project"}, {"formula": "UO2(OH)2", "space_group": "Cmce", "share_of_atoms": 0.062, "formation_energy_eV_per_atom": -2.317, "structure_is_from": "the Materials Project"}], "energy_above_that_mixture_meV_per_atom": -3}, "measured": ["The calculation began from the structure of COD 4311861 (Crawford et al., Inorganic Chemistry, 2004, doi:10.1021/ic0354926).", "Measured on UO2Br2(H2O)3 (phase not stated): formation enthalpy -2058 kJ/mol, or -1.5236 eV/atom (298.15 K, solution calorimetry).", "Measured on UO2Br2(H2O)3 (phase not stated): formation enthalpy -2058 kJ/mol (298.15 K, solution calorimetry).", "Measured: volume 14.55 Å³/atom (193 K, diffraction)."], "notes_on_the_results": {"notes": ["The strongest bonds, judged by their lengths, form separate UO₅H₆Br₂ groups, and the shortest contact between those is O–H at 1.80 Å. Between atoms other than H it is O–O at 2.71 Å.", "Started from a learned potential's guess instead, DFT ends with 56 of the 56 atoms over 0.15 Å from the places that are given, by up to 1.10 Å for H, in a cell that is strained by up to 15%. That is 247 meV higher for all 56 atoms together, though on another k-mesh.", "The formation energy is relative to α-U, O₂ molecules, H₂ molecules and solid Br₂.", "No moments survive from a start with parallel spins.", "The band gap is direct, at Γ. The conduction bands are as low at the zone-boundary point k = (0.5, 0, 0), to within 0.01 eV. Here k is in the reciprocal axes of the conventional cell."]}, "run_times": {"relaxation_and_ground_state": ["The learned potential PET-OMat, first guess at the structure, which DFT may not use (56 atoms): 51 s on 4 vCPUs (AMD EPYC).", "r²SCAN+rVV10 single point, 3 runs (56 atoms, 12 k-points): from 13 s to 25 s (spin-polarised) on 16 vCPUs (Intel Xeon), summing to 58 s.", "r²SCAN+rVV10 relaxation, 6 runs (56 atoms): from 53 s (50 k-points, 2 steps) to 10 min (12 k-points, 26 steps) on 16 vCPUs, summing to 26 min.", "r²SCAN+rVV10 single point with band energies, 2 runs (56 atoms, 12 k-points): 29 s (bands at 46 k-points) and 37 s (bands at 44 k-points) on 16 vCPUs (Intel Xeon).", "r²SCAN+rVV10+SOC single point with band energies, 2 runs (56 atoms, 12 k-points): 42 s (bands at 12 k-points) and 71 s (with a search for the band edges over many further k-points) on 16 vCPUs (Intel Xeon).", "Together these used 8.2 vCPU-hours."]}}